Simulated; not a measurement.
{"formula": "NiS2", "space_group": "Pa-3", "property": "barrier to an atom's migration", "of": {"atom": "S", "mechanism": "vacancy", "path": "the easiest"}, "method": {"name": "r²SCAN in a supercell, on paths from nudged elastic bands in the learned potential PET-OMat", "program": "The DFT code, with UPET 0.3.1 and ASE 3.30 for the paths", "known_error": "Neutral vacancies in crystals with a gap weren't tested against measurements, but plain r²SCAN missed 15 measured barriers of other vacancies by 0.12 eV on average; the highest of those barriers is about 0.6 eV; none of those tests was on a magnet."}, "notes": ["The barrier is the least energy, above the lowest form of one isolated vacancy, at which the hops that were found join into an endless path. The energy to make the vacancy, its binding to other defects, and zero-point motion are left out.", "The supercell has 96 atoms and repeats every 11.4 Å, with the crystal's lattice held. The supercell is neutral, but its vacancy may pass charge to the crystal's bands, and a real one may be charged.", "The potential's own figures come from structures that the learned potential PET-OMat relaxed and DFT didn't. The potential was trained on PBE.", "The search follows a limited number of forms and hops, and can miss a lower path.", "Fixed settings of the search for hops, unless a run says otherwise: BFGS relaxes the defect's forms to 0.015 eV/Å or for 150 steps, whichever comes first. Each hop is first relaxed halfway along, in up to 5 of the roomiest ways past the atoms in between. Only hops that may bear on a barrier, and a few more, get a band, by one of those ways. Another way gets one only if its middle lies below that band's top, so a lower way can be missed. A band starts with 5 to 9 images between its ends, and has springs of 1 eV/Å² and the improved tangent. FIRE moves it to 0.3 eV/Å or for 25 steps, and then, with its top image climbing and looser limits for the others, to 0.04 eV/Å or for 80 steps. A band that passes a resting place is split there. A top image that hasn't settled is then moved on its own, by BFGS. A hop is given up if its ends relax to other places, if over 0.12 eV/Å is left on its top image, or if an atom jumps over 2.2 Å between images. In a larger cell BFGS relaxes each form and saddle to 0.01 eV/Å or for 110 steps, with a saddle kept from moving along its unstable mode, or along its band if none is found. It counts as lost there if its fastest atom's distance to one of its 4 nearest neighbours changes by over 0.3 Å. Any band still running 120 minutes into the search is stopped, and so is any relaxation at 180 minutes.", "Fixed settings of the denser bands in PET-OMat: up to 12 hops that still have no saddle, and may decide the easiest path or the barrier that was asked for, get such bands from two starts, and keep the lower. Those have 7 to 35 images between their ends, whatever number the run has set, and springs of 5 eV/Å². FIRE moves them whole for up to 250 steps, and only then do their top images climb, by BFGS. They are given up 220 minutes into the search, and in this potential the search's other two limits on time are 180 minutes longer than usual.", "Fixed settings of DFT's correction of a hop: it takes up to 10 quasi-Newton steps, which start from the potential's force constants and move no atom over 0.2 Å. They end once the next is predicted to change the energy by under 0.02 eV, or 0.06 after the last that is allowed, and that change is added. A saddle whose first forces reach 0.15 eV/Å (rms) is also tested by a step off it, if any step is left.", "The remaining notes are on the crystal's structure and ground state.", "r²SCAN's large moments can open a gap in a chalcogenide or pnictide of Fe, Co or Ni that is really a metal, as FeSe is, though a real gap may also be over twice as wide.", "r²SCAN can choose the wrong magnetic order, or give one to a crystal that really has none."], "caution": "Some of these results are doubtful; see the notes after them.", "structure": {"cell": {"a": 5.695}, "sites": [["Ni", "4a", 0, 0, 0], ["S", "8c", 0.3953, 0.3953, 0.3953]], "relaxed_in": "r²SCAN", "starting_structure": "a measured one from the Crystallography Open Database"}, "values": {"barrier_eV": 1.91, "path_crosses_the_crystal": "in all three directions", "hops_calculated_in_DFT": [{"between": "two S sites", "length_Å": 3.29, "saddle_above_the_lowest_form_eV": 1.91}, {"between": "two S sites", "length_Å": 3.5, "saddle_above_the_lowest_form_eV": 2.16}], "neighbours_of_the_moving_atom": {"at_the_limiting_saddle": "2 Ni at 2.12 to 2.27 Å and 1 S at 2.36 Å", "nearest_other_atom_there": "S at 2.87 Å", "nearest_Ni_there_had_they_not_moved": "1.96 to 2.17 Å", "nearest_Ni_when_it_is_on_its_lattice_site": "3 at 2.40 Å"}, "by_the_learned_potential_alone": {"barrier_without_size_correction_eV": 1.02, "energies_along_the_limiting_hop_without_size_correction_eV": [0.0, 0.53, 1.02, 0.81, 0.6, 0.31, 0.0], "limiting_hop_bows_by_Å": 0.3}}, "ground_state": {"method": "r²SCAN", "program": "dft", "energy_above_hull_meV_per_atom": 0, "magnetic_order": "antiferromagnetic"}, "notes_on_the_results": {"notes": ["Those differ slightly, which adds to the error of any difference between the runs, and can by itself fail a check.", "The barrier isn't corrected for the strain between the defect and its periodic copies, which is often worth 0.1 eV. The potential's correction, from a cell of 192 atoms (16.1 Å), wasn't applied, since the potential misses r²SCAN's energy for a form or saddle here by over 0.2 eV. The potential's own barrier is about the same in both cells, at 1.02 and 1.01 eV.", "The supercell's net moment is 0.0 μB with the vacancy at rest, and 2.0 at the saddle. Each was started from one pattern of spins, and other states of the spins or orbitals, which weren't searched, could shift the barrier.", "On the potential's vacancy and saddle, r²SCAN found forces of 0.18 eV/Å (rms). Relaxing them in r²SCAN moved atoms by up to 0.22 Å. That took 2 steps for the vacancy and 2 steps for the saddle.", "Of 3 candidate hops, the potential has a finished band for each. With no correction for the cell's size, it has the limiting hop's top at 1.02 eV. The lowest hop that this calculation left to the potential is one of 2.07 Å along ⟨111⟩, with its top at 0.62 eV.", "For such a defect a potential can be much farther from DFT than for a simple ion in a salt. To the potential this lattice is stretched, with a mean tension of 3.4 GPa, which can shift its own values. PET-OMat takes no spins as input, and learned mostly from parallel ones.", "In the supercell the potential has 1.02 eV for the saddle that limits its own easiest path, and on the same structures, with no atom moved, a second potential, MACE-MPA-0, has 1.03 eV."]}, "run_times": {"this_property": ["The learned potential PET-OMat, relaxations and nudged elastic bands for a vacancy's hops, then single points of the smaller cell in MACE-MPA-0 (95 atoms, at least 3 paths, minima and saddles relaxed again with 191 atoms): 6.1 min on 16 vCPUs (AMD EPYC).", "The learned potential PET-OMat, finite-difference Hessian to precondition DFT's steps, 3 runs (95 atoms): 52 s to 2.1 min each on 4 vCPUs, summing to 5.0 min.", "r²SCAN single point, 9 runs (95 atoms, 4 k-points, spin-polarised): 23 to 75 s each on 16 vCPUs (AMD EPYC), summing to 6.4 min.", "r²SCAN single point, with its SCF unconverged (95 atoms, 4 k-points, spin-polarised): 11 min on 16 vCPUs (AMD EPYC).", "r²SCAN single point (95 atoms, 4 k-points, spin-polarised): 17 min on 32 vCPUs (AMD EPYC).", "r²SCAN single point (95 atoms, 4 k-points, spin-polarised): 4.7 min on 16 vCPUs (AMD EPYC).", "Together these used 17 vCPU-hours."]}}